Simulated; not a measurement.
{"formula": "Mn2Pt2O7", "space_group": "Fd-3m", "property": "Bader charges", "method": {"name": "r²SCAN+U (U = 1.7 eV on Mn), with Bader's analysis of the density", "program": "our DFT code", "known_error": "In our tests on over 100 crystals, our DFT code's and VASP's mean charges of an element differed by 0.01 e in the median, and by about 0.3 e at most, in perchlorates, where our DFT code's match a calculation with all the electrons."}, "notes": ["Sites are numbered by element in the order of the structure's list, and are given only where an element's atoms differ by 0.05 e or more.", "A Bader charge is not an oxidation state: in a salt it's usually smaller, and in an alloy it also counts how the atoms share the space.", "Our own script averages the atoms' charges, and gives any maximum of the density on a bond between two like atoms of a non-metal or metalloid to those atoms.", "Electrons between the atoms, as in an electride, count as an atom's unless the density has a maximum there.", "The values leave out spin–orbit coupling.", "The remaining notes are on the crystal's structure and ground state.", "r²SCAN+U can choose the wrong magnetic order, or give one to a crystal that really has none."], "caution": "The crystal's structure or ground state is in some doubt; see the notes after the results.", "values": {"mean_charges_e": {"Mn": 1.76, "Pt": 1.71, "O": -0.99}, "charges_of_unlike_sites_e": {"O1": -1.14, "O2": -0.97}, "mean_basin_volumes_Å3": {"Mn": 9.1, "Pt": 12.4, "O": 10.7}}, "structure": {"origin_choice": 2, "cell": {"a": 9.798}, "sites": [["Mn", "16c", 0, 0, 0], ["Pt", "16d", 0.5, 0.5, 0.5], ["O", "8a", 0.125, 0.125, 0.125], ["O", "48f", 0.4038, 0.125, 0.125]], "relaxed_in": "r²SCAN+U (U = 1.7 eV on Mn)", "starting_structure": "a calculated one from the Alexandria database"}, "ground_state": {"method": "r²SCAN+U", "program": "our DFT code", "energy_above_hull_meV_per_atom": 58, "magnetic_order": "ferromagnetic"}, "notes_on_the_results": {"notes": ["The remaining notes are on the crystal's structure and ground state.", "The Mn ions lie on a symmetry axis and, by a rough count from the net moment, may have their d level partly filled, and no run started from a Jahn–Teller distortion that alternates from ion to ion. So r²SCAN+U could have missed a gap that needs such a distortion, or an order of the orbitals or charges.", "The crystal comes out as a metal with its U, which suits insulators: a U favours moments, and an order of charges or orbitals that would open a gap can be missed."]}, "run_times": {"this_property": ["Our DFT code, r²SCAN+U single point with Bader charges (22 atoms, 8×8×8 k-mesh, spin-polarised): 34 s on 16 vCPUs (AMD EPYC)."]}}